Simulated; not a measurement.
{"material": "amorphous Ge₂₅As₂₂Se₅₃", "family": "selector and phase-change alloys", "design": {"base": "Se", "second": "As", "second_percent": 22, "third": "Ge", "third_percent": 25, "fourth": null, "fourth_percent": 0}, "nominal_atomic_percent": {"As": 22.0, "Ge": 25.0, "Se": 53.0}, "method": "One cell of this glass, which learned potentials quenched from the melt and DFT then relaxed. One cell's values scatter about the glass's. The melts were cooled under a load, which was chosen to bring six trial glasses near their measured densities. So fast a quench leaves more disorder than a real glass has, and the composition may really crystallise or unmix. VASP then calculated the cells in r²SCAN+rVV10 at one k-point, without spin. A cell counts as relaxed if no force is over 0.15 eV/Å. A learned potential proposes how the ions follow a strain or a field, and directions in which it slides are pinned. That can leave one cell's modulus a fifth too high. The moduli are Voigt's averages, an upper bound. Neighbours are counted within 0.4 Å of the sum of their covalent radii but not across four-membered rings, and their means are over the atoms. The mean bond length averages each kind of bond's median. The formation energy is from the elements' crystals and molecules, whose runs had their own cutoff and k-meshes, with no correction. The electrons' responses are plain r²SCAN's. The spectrum is of independent electrons on a finer mesh, with the empty bands raised by HSE06's shift. Tauc's line is fitted where α is 100,000 to 400,000 per cm. The index is at 1550 nm, from that spectrum alone. The index leaves out the defects' absorption, below the Tauc gap or under 0.25 eV in r²SCAN. A nearly gapless cell's index can be a fifth from the others'.", "check_against_measurements": {"summary": "Against measurements on chalcogenide films and glasses, this method's mean error, and its root-mean-square error in a change, were: density 3% low and 4% (32 cases, and 1 with no value); Young's modulus 14% low and 20% (32 cases); index 7% high and 11% (18 cases); dielectric constant κ 4% high and 24% (8 cases, and 2 with no value); Tauc gap 22% low and 29% (27 cases). Over amorphous materials of all sorts, they were 1% high and 2% for 50 bond lengths, and 1% high and 13% for 53 coordination numbers. Between like materials the Tauc gap did no better than predicting no change. There were too few cases to judge dielectric constant κ. No formation energy or thermal conductivity was compared.", "properties": {"density": {"bar": "met", "least_change_taken_as_resolved": "10%"}, "Young's modulus": {"bar": "missed, with an error in a change of 20%, against a bar of 13% and 44% for predicting no change", "least_change_taken_as_resolved": "22%"}, "refractive index": {"bar": "missed, with an error in a change of 11%, against a bar of 3.5% and 22% for predicting no change", "least_change_taken_as_resolved": "13%"}, "mean bond length": {"bar": "missed, with an error in a change of 2.7% among films, against a bar of 2% and 22% for predicting no change", "least_change_taken_as_resolved": "4%"}, "mean coordination number": {"bar": "missed, with an error in a change of 13% (15% among films), against a bar of 10% and 69% for predicting no change", "least_change_taken_as_resolved": "17%"}}, "failed": {"Tauc gap, between like materials": "an error in a change of 29%, against a bar of 9% and 24% for predicting no change"}}, "atoms_in_the_cell": {"As": 22, "Ge": 25, "Se": 53}, "density_g_per_cm3": 4.467, "youngs_modulus_gpa": 17.574, "mean_coordination": 2.72, "mean_bond_length_angstrom": 2.416, "formation_energy_ev_per_atom": -0.108, "bulk_modulus_gpa": 15.143, "shear_modulus_gpa": 6.725, "failures": [], "structure_from_the_learned_potential": {"cubic_cell_side_angstrom": 14.096, "positions_angstrom": {"As": [[4.765, 13.021, 4.232], [7.956, 13.594, 0.44], [0.687, 9.709, 5.752], [3.293, 8.202, 8.285], [12.499, 4.863, 1.247], [8.293, 7.522, 12.686], [1.343, 12.27, 1.215], [6.411, 10.273, 8.614], [7.85, 3.341, 3.88], [8.882, 5.526, 3.222], [12.741, 1.718, 2.674], [0.463, 1.78, 0.955], [1.036, 10.314, 13.74], [6.937, 12.675, 5.358], [6.344, 12.8, 11.133], [13.871, 12.931, 6.227], [10.418, 11.071, 8.732], [10.34, 13.096, 0.878], [3.45, 11.634, 5.799], [12.421, 9.633, 8.121], [6.643, 4.78, 5.539], [8.722, 6.121, 5.594]], "Ge": [[0.693, 10.045, 3.331], [2.418, 12.815, 11.496], [2.892, 12.862, 7.818], [7.845, 8.403, 5.545], [8.134, 11.621, 3.47], [0.561, 5.74, 8.93], [4.005, 1.117, 12.352], [6.734, 6.012, 2.108], [0.302, 6.509, 3.784], [8.963, 2.823, 7.368], [6.219, 5.995, 12.652], [12.646, 2.096, 12.349], [11.656, 13.936, 7.424], [3.874, 8.07, 1.195], [2.437, 7.622, 11.938], [5.663, 10.8, 6.318], [13.636, 3.497, 4.195], [9.722, 10.921, 11.936], [11.174, 7.101, 10.294], [10.788, 2.557, 9.918], [5.118, 3.223, 1.159], [1.123, 0.89, 5.944], [4.392, 1.404, 4.426], [13.274, 7.16, 12.835], [4.163, 5.55, 9.859]], "Se": [[4.67, 4.943, 2.768], [5.538, 8.743, 5.145], [3.848, 13.073, 13.414], [2.051, 0.994, 10.991], [1.493, 7.429, 5.588], [3.558, 3.147, 13.468], [8.572, 13.201, 12.212], [8.972, 6.323, 10.678], [13.326, 0.231, 13.655], [11.955, 8.901, 11.6], [0.641, 12.355, 8.35], [7.341, 12.497, 8.947], [10.378, 2.753, 12.258], [5.959, 1.101, 10.992], [9.2, 1.073, 8.955], [10.552, 4.309, 8.344], [6.682, 3.359, 7.443], [10.071, 12.998, 3.237], [13.999, 2.892, 6.432], [11.462, 7.452, 7.973], [12.301, 5.506, 4.402], [14.091, 8.108, 2.081], [13.074, 1.884, 10.016], [11.221, 6.325, 14.092], [11.795, 12.801, 9.643], [6.412, 8.2, 1.331], [10.129, 12.178, 6.627], [11.042, 2.985, 1.561], [10.605, 10.838, 0.161], [2.128, 4.811, 10.726], [12.888, 5.505, 10.889], [7.167, 4.381, 0.208], [1.984, 0.963, 3.738], [8.265, 8.949, 7.862], [5.315, 1.087, 1.995], [0.499, 11.457, 11.718], [3.837, 11.887, 9.803], [7.517, 9.641, 11.993], [2.994, 1.106, 7.441], [14.018, 3.704, 13.551], [1.473, 4.523, 3.198], [3.959, 6.255, 13.536], [13.445, 11.807, 2.527], [2.792, 10.876, 2.57], [6.09, 4.516, 10.745], [6.957, 11.618, 1.365], [9.152, 9.484, 3.893], [3.359, 9.727, 13.3], [9.665, 2.393, 5.146], [3.903, 5.936, 7.552], [4.514, 7.894, 10.458], [1.13, 8.181, 9.276], [12.39, 9.646, 5.718]]}}, "structure_relaxed_by_dft": {"cubic_cell_side_angstrom": 14.167, "positions_angstrom": {"As": [[4.75, 13.036, 4.1], [8.03, 13.689, 0.305], [0.582, 9.95, 5.772], [3.164, 8.219, 8.289], [12.439, 4.84, 1.286], [8.231, 7.538, 12.679], [1.643, 12.387, 1.366], [6.421, 10.304, 8.51], [7.913, 3.29, 3.966], [8.919, 5.466, 3.17], [12.895, 1.797, 2.881], [0.545, 1.929, 1.128], [1.274, 10.433, 14.023], [6.948, 12.759, 5.216], [6.39, 12.807, 11.142], [13.991, 13.116, 6.37], [10.379, 11.218, 8.677], [10.416, 13.186, 0.74], [3.444, 11.717, 5.76], [12.393, 9.744, 8.21], [6.682, 4.818, 5.516], [8.737, 6.209, 5.517]], "Ge": [[0.481, 10.15, 3.349], [2.462, 12.78, 11.534], [3.001, 12.905, 7.843], [7.867, 8.502, 5.395], [8.186, 11.717, 3.345], [0.437, 5.768, 9.048], [4.03, 1.08, 12.331], [6.794, 5.961, 2.019], [0.158, 6.673, 3.911], [9.039, 2.897, 7.514], [6.198, 5.961, 12.623], [12.779, 2.013, 12.483], [11.879, 14.13, 7.671], [3.951, 8.039, 1.176], [2.507, 7.851, 12.01], [5.694, 10.898, 6.227], [13.779, 3.624, 4.332], [9.826, 10.853, 11.975], [11.157, 7.1, 10.391], [10.858, 2.479, 10.071], [5.187, 3.168, 1.061], [1.246, 0.95, 6.044], [4.43, 1.386, 4.396], [13.224, 7.108, 13.037], [4.036, 5.53, 9.915]], "Se": [[4.719, 4.902, 2.648], [5.554, 8.834, 5.037], [3.915, 13.143, 13.43], [2.094, 0.881, 10.952], [1.633, 7.748, 5.412], [3.539, 3.052, 13.516], [8.645, 13.185, 12.163], [8.937, 6.331, 10.664], [13.632, 0.265, 13.867], [11.891, 8.858, 11.783], [0.755, 12.502, 8.474], [7.306, 12.545, 8.905], [10.474, 2.6, 12.427], [6.044, 1.067, 11.071], [9.192, 1.106, 9.077], [10.727, 4.267, 8.506], [6.784, 3.575, 7.529], [10.088, 13.167, 3.1], [0.152, 3.024, 6.539], [11.53, 7.48, 8.101], [12.404, 5.54, 4.767], [13.576, 8.261, 2.335], [13.142, 1.784, 10.125], [11.108, 6.219, 14.143], [11.851, 12.78, 9.79], [6.491, 8.168, 1.319], [10.328, 12.455, 6.631], [11.101, 2.911, 1.726], [10.629, 10.864, 0.167], [2.022, 4.817, 10.829], [12.877, 5.505, 11.016], [7.219, 4.348, 0.094], [1.97, 0.99, 3.77], [8.314, 9.049, 7.706], [5.401, 1.063, 1.967], [0.611, 11.357, 11.902], [3.883, 11.837, 9.828], [7.517, 9.641, 11.973], [3.23, 1.09, 7.412], [14.039, 3.747, 13.715], [1.406, 4.765, 3.197], [3.966, 6.268, 13.493], [13.613, 12.044, 2.379], [2.731, 10.619, 2.681], [5.94, 4.425, 10.782], [6.998, 11.726, 1.241], [9.204, 9.568, 3.744], [3.584, 9.799, 13.442], [9.762, 2.471, 5.292], [3.697, 5.918, 7.606], [4.512, 7.891, 10.434], [1.061, 8.223, 9.343], [12.393, 9.611, 5.809]]}}, "run_times": ["melt and quench on a learned NEP in LAMMPS, and an anneal on PET-MAD-S 1.6, 6 runs (100 atoms): 1,054 to 1,286 s each on 4 vCPUs (AMD EPYC).", "r²SCAN+rVV10 relaxation in VASP, 6 runs (100 atoms): 457 to 1,302 s each on 16 vCPUs (AMD EPYC, Intel Xeon).", "r²SCAN response to a field in VASP, 4 runs (100 atoms): 1,257 to 2,899 s each on 16 vCPUs (AMD EPYC, Intel Xeon).", "r²SCAN+rVV10 force constants in VASP, 4 runs (100 atoms): 488 to 794 s each on 16 vCPUs (AMD EPYC).", "r²SCAN+rVV10 elastic constants in VASP, 5 runs (100 atoms): 843 to 1,632 s each on 16 vCPUs (AMD EPYC).", "HSE06 levels in VASP, 4 runs (100 atoms): 219 to 263 s each on 16 vCPUs (AMD EPYC, Intel Xeon).", "r²SCAN optical spectrum in VASP, 4 runs (100 atoms): 509 to 682 s each on 16 vCPUs (AMD EPYC).", "r²SCAN+rVV10 elastic constants in VASP, with no result: 329 s on 16 vCPUs (Intel Xeon)."]}